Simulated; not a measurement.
{"formula": "V3WMn2", "space_group": "P4/mmm", "property": "magnetic moments under pressure", "method": {"name": "r²SCAN, from cells of slightly less and more volume with the shape and atoms relaxed, at 0 K", "program": "dft", "known_error": "In our tests of r²SCAN on three strongly magnetic metals, the net moment's fall with pressure was within 12% of the measured one in two of them, but three times too small in YFe₂, and in 29 crystals whose d ln m/d ln V was 1 or more, another meta-GGA found no magnetic order in half, and typically differed by a factor of two in the rest."}, "notes": ["r²SCAN can give V, Cr or Mn moments that are too large, or that the real metal lacks, and may then make it far too soft. In one test, on ten metals in which a third or more of the atoms were of those elements and had at least 1 μB, three bulk moduli were 24 to 43% below the measured ones, and the rest within 18%.", "The values leave out spin–orbit coupling.", "The remaining notes are on the crystal's structure and ground state.", "r²SCAN can give a metal moments that are too large, or that the real one lacks, and can choose the wrong order.", "r²SCAN's large moments on V made several metals' volumes over 5% too large in our tests."], "structure": {"cell": {"a": 3.019, "c": 9.024}, "sites": [["V", "1a", 0, 0, 0], ["V", "2g", 0, 0, 0.3296], ["W", "1d", 0.5, 0.5, 0.5], ["Mn", "2h", 0.5, 0.5, 0.1615]], "relaxed_in": "r²SCAN", "starting_structure": "a calculated one from the Alexandria database"}, "values": {"log_moment_slope_with_log_volume": 2.2, "hydrostatic_bulk_modulus_GPa": 126}, "ground_state": {"method": "r²SCAN", "program": "dft", "energy_above_hull_meV_per_atom": 30, "magnetic_order": "antiferromagnetic"}, "notes_on_the_results": {"notes": ["With 2% less and more volume (steps of 0.02 in ln V), and the shape and atoms relaxed, in the same magnetic order, the pressure changes by +2.60 and −2.43 GPa, which is a bulk modulus of 126 GPa. Each 1% of volume changes a by 0.35% and c by 0.30%.", "The integral of the spin density's size, which is 1.87 μB per atom, changes by −4.62% when squeezed and by +4.20% when stretched, so d ln m/d ln V is 2.20."]}, "run_times": {"this_property": ["r²SCAN relaxation in a fixed cell, 5 runs (12 atoms, 512 k-points, spin-polarised): from 22 s (1 step) to 75 s (4 steps) on 16 vCPUs (Intel Xeon), summing to 3.9 min."]}}